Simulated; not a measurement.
{"formula": "ZrF4", "space_group": "P-1", "property": "refractive index and optical absorption", "method": {"name": "r²SCAN by independent particles, moved to HSE06's gap, without excitons, local fields, phonons or spin–orbit coupling", "program": "dft", "known_error": "In our tests on 54 crystals with direct gaps over 1.2 eV, it missed the refractive index measured below the gap by 3% on average, while Abbe numbers were about a quarter too high, and absorption near the edge was often only half the measured."}, "notes": ["The onsets rest on HSE06's gap, which is too narrow in such halides, and leave out excitons, which lower a real edge and so take back part of that error. In our tests on five, that gap lay from 1.5 eV under the measured edge of absorption to 0.3 above it.", "Coordinates of k are in the reciprocal axes of the conventional cell.", "The remaining notes are on the crystal's structure and ground state.", "The gap of a halide in r²SCAN is typically 25 to 35% too narrow, by our tests."], "values": {"refractive_index_at_long_wavelengths": 1.59, "electronic_permittivity": 2.54, "refractive_index_at_589_nm": 1.61, "refractive_index_at_589_nm_by_polarisation": {"at 59° from c": 1.58, "at 36° from a": 1.61, "at 44° from b": 1.63}, "birefringence_at_long_wavelengths": 0.044, "birefringence_at_589_nm": 0.045, "abbe_number": 74, "onset_of_direct_absorption_at_1_per_μm_eV": 8.12, "onset_above_band_gap_eV": 0.37, "onset_of_direct_absorption_at_10_per_μm_eV": 8.6, "direct_absorption_at_589_nm_per_μm": 0, "efficiency_of_an_ideal_solar_cell_0.5_μm_thick_by_direct_absorption_percent": 0.0}, "measured": ["Measured on ZrF4 (monoclinic, C2/c): refractive index 1.59 (at 589 nm).", "Measured on ZrF4 (monoclinic, C2/c): refractive index 1.59 (at 589 nm, single value)."], "structure": {"cell": {"a": 4.914, "b": 5.411, "c": 5.541, "alpha": 63.64, "beta": 70.2, "gamma": 83.46}, "sites": [["Zr", "2i", 0.2415, 0.2388, 0.0737], ["F", "1a", 0, 0, 0], ["F", "1b", 0, 0, 0.5], ["F", "2i", 0.0266, 0.4922, 0.7813], ["F", "2i", 0.4323, 0.8235, 0.235], ["F", "2i", 0.469, 0.672, 0.7853]], "relaxed_in": "r²SCAN", "starting_structure": "a calculated one from the Alexandria database"}, "ground_state": {"method": "r²SCAN", "program": "dft", "energy_above_hull_meV_per_atom": 45, "magnetic_order": "none"}, "notes_on_the_results": {"notes": ["Every transition is moved up by 1.54 eV, which makes the least direct gap 7.90 eV, as in HSE06. The band gap in HSE06 is 7.75 eV, and without phonons nothing is absorbed between the two.", "The transition across r²SCAN's least direct gap, at the zone-boundary point k = (0.5, 0, 0), is weak: its Kane energy 2|p|²/m is 0.02 eV, as a mean over polarisations. The first transition at that point whose mean Kane energy is 1 eV or more lies 1.06 eV higher.", "Some polarisation reaches 1 per μm at 8.03 eV, and at 8.36 eV all of them do, a spread of 0.33 eV. The first polarisation lies nearly perpendicular to the ac plane and the last at 33° from a, 80° apart.", "Up to 15 eV, the mean ε₂, smoothed by 0.1 eV, has a peak of 4.1 at 12.0 eV.", "The remaining notes are on the crystal's structure and ground state.", "The crystal lies 45 meV per atom above another structure of this formula, a measured one (COD 2019609) in space group P2_1/c."]}, "run_times": {"this_property": ["HSE06 single point with band energies (10 atoms, 48 k-points, bands at 7 k-points): 16 s on 16 vCPUs (Intel Xeon).", "r²SCAN single point with independent-particle optics (10 atoms, 150 k-points, 81 bands, k·p interpolation between the k-points): 62 s on 4 vCPUs (Intel Xeon).", "r²SCAN single point with independent-particle optics (10 atoms, 150 k-points, 1 k-point for the optics, 31 empty bands): 24 s on 4 vCPUs (Intel Xeon).", "Together these used 10 vCPU-minutes."]}}